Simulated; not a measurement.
{"formula": "Mn13FeSi2O22", "space_group": "P-3m1", "property": "relaxed structure and formation energy", "method": {"name": "r²SCAN+U (U = 1.7 eV on Mn and 2.5 eV on Fe)", "program": "dft", "known_error": "On oxides and halides with a U in our tests, it missed measured formation enthalpies by 0.03 eV per atom and volumes by 1% on average. Its competing phases and elements may have used any of our builds. Put on one zero, their energies agreed within 0.13 meV per atom in nine of ten, but about one magnetic run in fifty ended in another state."}, "notes": ["A learned potential took the relaxation's first steps, and DFT finished it. No distortion of lower symmetry was looked for, except any that an order of spins or orbitals brings, so the crystal may be unstable against one.", "The hull is built from a list of measured and predicted phases of these elements, in the same method. Most of those were relaxed by a learned potential and then loosely by DFT, which in a few left the potential's cell as it was.", "The energies of the metals with a U, and of O₂, F₂ and Cl₂, each have a shift that is fitted to measured formation enthalpies.", "A label such as Mn1 counts that element's sites, in the structure's order.", "The formation energy is relative to Mn's fitted energy, Fe's fitted energy, diamond Si and O₂'s fitted energy.", "r²SCAN+U can choose the wrong magnetic order, or give one to a crystal that really has none."], "caution": "Some of these results are doubtful; see the notes after them.", "structure": {"cell": {"a": 6.668, "c": 11.079}, "sites": [["Mn", "1a", 0, 0, 0], ["Mn", "3e", 0.5, 0, 0], ["Mn", "3f", 0.5, 0, 0.5], ["Mn", "6i", 0.1673, 0.8327, 0.2357], ["Fe", "1b", 0, 0, 0.5], ["Si", "2d", "1/3", "2/3", 0.7357], ["O", "2c", 0, 0, 0.2008], ["O", "2d", "1/3", "2/3", 0.5898], ["O", "6i", 0.1593, 0.8407, 0.4066], ["O", "6i", 0.1945, 0.8055, 0.057], ["O", "6i", 0.4668, 0.5332, 0.7855]], "relaxed_in": "r²SCAN+U (U = 1.7 eV on Mn and 2.5 eV on Fe)", "before_relaxation": {"source": "a calculated one from the Materials Project", "space_group": "P-3m1", "cell": {"a": 6.768, "c": 11.254}, "sites": [["Mn", "1a", 0, 0, 0], ["Mn", "3e", 0.5, 0, 0], ["Mn", "3f", 0.5, 0, 0.5], ["Mn", "6i", 0.1668, 0.8332, 0.2346], ["Fe", "1b", 0, 0, 0.5], ["Si", "2d", "1/3", "2/3", 0.7378], ["O", "2c", 0, 0, 0.1978], ["O", "2d", "1/3", "2/3", 0.5925], ["O", "6i", 0.1589, 0.8411, 0.4074], ["O", "6i", 0.1935, 0.8065, 0.0562], ["O", "6i", 0.4663, 0.5337, 0.7879]]}}, "values": {"formation_energy_eV_per_atom": -2.153, "energy_above_hull_meV_per_atom": 59, "band_gap_eV": 0.0, "states_at_fermi_level_per_eV_per_atom": 0.19, "unenhanced_sommerfeld_coefficient_mJ_per_K2_per_mol_of_atoms": 0.44, "density_g_per_cm3": 4.59, "volume_Å3_per_atom": 11.23, "magnetic_order": "ferrimagnetic", "kind_of_order_is_decided_in_this_method": false, "net_moment_μB_per_formula_unit": 53.0, "dimensions_of_bonding": 3, "is_polar": false, "nearest_neighbours_Å": {"Si–O": 1.62, "Mn–O": 1.89, "Fe–O": 2.11}, "neighbours": {"Mn1": "8 O (2 at 2.22 and 6 at 2.33 Å) [MnO₈ cube]", "Mn2": "6 O (4 at 1.89 and 2 at 2.41 Å)", "Mn3": "6 O (2 at 2.17 and 4 at 2.22 Å) [MnO₆ octahedron, angles 77 to 103°]", "Mn4": "5 O at 1.90 to 2.15 Å", "Fe": "6 O at 2.11 Å [FeO₆ octahedron, angles 82 to 98°]", "Si": "4 O (1 at 1.62 and 3 at 1.64 Å) [SiO₄ tetrahedron]", "O1 and O4": "4 Mn (3 at 1.89 to 2.00 and 1 at 2.22 to 2.33 Å)", "O2 and O5": "1 Si at 1.62 to 1.64 Å and 3 Mn at 2.15 to 2.41 Å", "O3": "3 Mn (1 at 1.90 and 2 at 2.22 Å) and 1 Fe at 2.11 Å"}, "shortest_distances_of_other_pairs_Å": {"Mn–Mn": 3.24, "Mn–Si": 3.24, "Mn–Fe": 3.33}, "lowest_mixture_of_other_formulas": [{"formula": "Mn3O4", "space_group": "I4_1/amd", "share_of_atoms": 0.368, "formation_energy_eV_per_atom": -2.061}, {"formula": "Mn2SiO4", "space_group": "Pnma", "share_of_atoms": 0.276, "formation_energy_eV_per_atom": -2.529, "structure_is_from": "the Materials Project"}, {"formula": "Mn7SiO12", "space_group": "I4_1/acd", "share_of_atoms": 0.263, "formation_energy_eV_per_atom": -2.225}, {"formula": "MnFe2O4", "space_group": "Fd-3m", "share_of_atoms": 0.092, "formation_energy_eV_per_atom": -1.826}], "energy_above_that_mixture_meV_per_atom": 59}, "notes_on_the_results": {"notes": ["The states at the Fermi level are averaged over about 0.1 eV. Its bands overlap so little that this average may be what gives it most of them, so they and the Sommerfeld coefficient are only rough.", "Through its 5 to 8 O, each Mn shares edges with 3 to 12 Mn and 0 to 2 Fe, and corners with 0 to 6 Mn, 0 to 1 Fe and 0 to 2 Si. Through its 6 O, Fe shares edges with 6 Mn, and corners with 6 Mn. Through its 4 O, Si shares corners with 12 Mn.", "No other structure of this formula was found to lie lower.", "The magnetic order is undecided, since the lowest states are too close to rank with confidence.", "Occupations of the d shells' natural orbitals, out of 1 for each spin, with U = 2.5 eV on Fe and 1.7 eV on Mn: Mn1, majority 1.00 × 2, 0.99 × 2, 0.98 and minority 0.08, 0.06 × 2, 0.02 × 2; Mn2, majority 0.99 × 3, 0.97, 0.51 and minority 0.26, 0.11, 0.09, 0.06, 0.05; Mn3, majority 1.00 × 2, 0.99, 0.98, 0.93 and minority 0.09 × 2, 0.03, 0.02 × 2; Mn4, majority 0.99 × 4, 0.71 and minority 0.18, 0.09, 0.07, 0.06, 0.05. Other sites are left out.", "The electrons with a U may settle in several states, and this is the lowest that a search found in this cell.", "Any gap is under 0.05 eV, as the valence and conduction bands touch or nearly do.", "The crystal comes out as a metal with its U, which suits insulators: a U favours moments, and an order of charges or orbitals that would open a gap can be missed."]}, "run_times": {"relaxation_and_ground_state": ["The learned potential PET-OMat, first guess at the structure, which DFT may not use (38 atoms): 12 s on 4 vCPUs (Intel Xeon).", "r²SCAN+U single point, 90 runs (spin-polarised): from 8 s (38 atoms, 36 k-points) to 4.3 min (38 atoms, 240 k-points) on 16 vCPUs, summing to 44 min.", "r²SCAN+U single point, 2 runs (38 atoms, 18 k-points, spin-polarised, light settings): 25 to 44 s each on 4 vCPUs.", "r²SCAN+U search for the lowest filling of the orbitals, 2 runs (38 atoms, 9 k-points, spin-polarised, light settings): 32 s to 1.7 min each on 4 vCPUs.", "r²SCAN+U relaxation, 7 runs (38 atoms, 144 k-points, spin-polarised): from 52 s (6 steps) to 5.8 min (18 steps) on 16 vCPUs, summing to 16 min.", "r²SCAN+U single point with band energies, 4 runs (38 atoms, 243 k-points, spin-polarised): from 39 s (bands at 7 k-points) to 74 s (bands at 3 k-points) on 16 vCPUs, summing to 3.7 min.", "Together these used 17 vCPU-hours."]}}